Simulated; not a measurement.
{"formula": "CoPt5", "space_group": "Cmmm", "property": "relaxed structure and formation energy", "method": {"name": "r²SCAN", "program": "our DFT code", "known_error": "On magnetic metals in our tests, it missed measured formation enthalpies by 0.08 eV per atom and volumes by 2% on average. Its competing phases and elements may have used any of our builds. Put on one zero, their energies agreed within 0.13 meV per atom in nine of ten, but about one magnetic run in fifty ended in another state."}, "notes": ["A learned potential took the relaxation's first steps, and DFT finished it. No distortion of lower symmetry was looked for, except any that an order of spins or orbitals brings, so the crystal may be unstable against one.", "The values with spin–orbit coupling rest on a further run, with no atom moved and the spins started along c. All the others leave it out. In our tests on six compounds, our DFT code and VASP differed by 0.01 eV per atom on average in the coupling's effect on the formation energy.", "The hull is built from a list of measured and predicted phases of these elements, in the same method. Most of those were relaxed by a learned potential and then loosely by DFT, which in a few left the potential's cell as it was.", "In our tests the cohesive energies of 22 transition metals missed by 0.4 eV per atom on average, and a compound carries its elements' errors in proportion.", "The states at the Fermi level are averaged over about 0.1 eV.", "A label such as Pt1 counts that element's sites, in the structure's order.", "The formation energy is relative to ferromagnetic fcc Co (lower in r²SCAN than its usual form) and fcc Pt.", "r²SCAN puts the magnetic metals Cr, Fe and Co too low in energy beside many of their compounds, so one that has been made can seem unstable, most of all where that element is among its competing phases. In our tests, the formation energies of CoSb, Co₂P, Zr₂Co, HfCo₂, FeGe, FeSi and Cr₃Si lay about 0.1 to 0.2 eV per atom above measured ones, but those of Pt's alloys with Cr or Fe (CrPt₃, FePt, FePt₃ and Fe₃Pt) lay about as far below.", "r²SCAN can give a metal moments that are too large, or that the real one lacks, and can choose the wrong order."], "caution": "Some of these results are doubtful; see the notes after them.", "values": {"formation_energy_eV_per_atom": -0.106, "energy_above_hull_meV_per_atom": 0, "cohesive_energy_eV_per_atom": 5.63, "band_gap_eV": 0.0, "states_at_fermi_level_per_eV_per_atom": 0.97, "unenhanced_sommerfeld_coefficient_mJ_per_K2_per_mol_of_atoms": 2.28, "density_g_per_cm3": 19.38, "volume_Å3_per_atom": 14.77, "magnetic_order": "ferromagnetic", "kind_of_order_is_decided_in_this_method": true, "net_moment_μB_per_formula_unit": 3.61, "formation_energy_with_spin_orbit_eV_per_atom": -0.077, "band_gap_with_spin_orbit_eV": 0.0, "states_at_fermi_level_with_spin_orbit_per_eV_per_atom": 1.14, "dimensions_of_bonding": 3, "is_polar": false, "nearest_neighbours_Å": {"Co–Pt": 2.7, "Pt–Pt": 2.71}, "neighbours": {"Co": "12 Pt (4 at 2.70 and 8 at 2.75 Å) [cuboctahedron]", "Pt1": "8 Pt (4 at 2.71 and 4 at 2.74 Å) and 4 Co at 2.75 Å [cuboctahedron]", "Pt2": "2 Co at 2.70 Å and 10 Pt at 2.71 to 2.86 Å [cuboctahedron]", "Pt3": "10 Pt at 2.74 to 2.83 Å and 2 Co at 2.75 Å [cuboctahedron]"}, "shortest_distances_of_other_pairs_Å": {"Co–Co": 3.87}, "lowest_mixture_of_other_formulas": [{"formula": "Co2Pt7", "space_group": "Fmmm", "share_of_atoms": 0.5, "formation_energy_eV_per_atom": -0.123, "structure_is_by_analogy": true}, {"formula": "CoPt8", "space_group": "I4/mmm", "share_of_atoms": 0.5, "formation_energy_eV_per_atom": -0.078, "structure_is_from": "OQMD"}], "energy_above_that_mixture_meV_per_atom": -6}, "structure": {"cell": {"a": 3.873, "b": 11.729, "c": 3.903}, "sites": [["Co", "2a", 0, 0, 0], ["Pt", "2c", 0.5, 0, 0.5], ["Pt", "4i", 0, 0.3399, 0], ["Pt", "4j", 0, 0.1651, 0.5]], "relaxed_in": "r²SCAN", "before_relaxation": {"source": "a calculated one from the Alexandria database", "space_group": "Cmmm", "cell": {"a": 3.903, "b": 11.785, "c": 3.92}, "sites": [["Co", "2a", 0, 0, 0], ["Pt", "2c", 0.5, 0, 0.5], ["Pt", "4i", 0, 0.3395, 0], ["Pt", "4j", 0, 0.1641, 0.5]]}}, "notes_on_the_results": {"notes": ["Another structure of this formula, one from Alexandria in space group P4/mmm, lies 39 meV per atom above the crystal.", "Spin–orbit coupling's change in the states at the Fermi level is so large that it may come from a sharp peak in the density of states, and is then unreliable."]}, "run_times": {"relaxation_and_ground_state": ["The learned potential PET-OMat, first guess at the structure, which DFT may not use (6 atoms): 7 s on 4 vCPUs (Intel Xeon).", "Our DFT code, r²SCAN single point, 7 runs (6 atoms): from 8 s (120 k-points, spin-polarised) to 38 s (972 k-points, spin-polarised) on 4 vCPUs (AMD EPYC), summing to 2.2 min.", "Our DFT code, r²SCAN single point, 9 runs (spin-polarised): from 10 s (12 atoms, 240 k-points, light settings) to 45 s (24 atoms, 320 k-points) on 16 vCPUs (AMD EPYC), summing to 3.0 min.", "Our DFT code, r²SCAN relaxation, 5 runs (spin-polarised): from 9 s (6 atoms, 400 k-points, 4 steps) to 59 s (24 atoms, 320 k-points, 4 steps) on 16 vCPUs (AMD EPYC), summing to 2.3 min.", "Our DFT code, r²SCAN single point (6 atoms, 480 k-points, spin-polarised, light settings): 38 s on 4 vCPUs (AMD EPYC).", "Our DFT code, r²SCAN single point with band energies (6 atoms, 1,280 k-points, bands at 375 k-points, spin-polarised): 21 s on 16 vCPUs (AMD EPYC).", "Our DFT code, r²SCAN single point with density of states (6 atoms, 288 k-points, 2,304-point k-mesh for the density of states, spin-polarised): 11 s on 16 vCPUs (AMD EPYC).", "Our DFT code, r²SCAN+SOC single point with density of states (6 atoms, 288 k-points, 2,304-point k-mesh for the density of states): 1.7 min on 16 vCPUs (AMD EPYC).", "Together these used 2.2 vCPU-hours."]}}